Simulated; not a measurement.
{"material": "amorphous La₅₆Hf₄₄ oxynitride with 13% N", "nominal_atomic_percent": {"Hf": 16.83, "La": 21.41, "N": 8.03, "O": 53.73}, "how_its_cells_were_made": "The learned potential PET-MAD-S 1.6 cooled 6 melts of about 101 atoms (starting temperature 4400 to 4500 K) at 97 to 99 K/ps, with its pressure corrected to DFT's, to 45% of their starting temperature, and then to 300 K in a few ps. VASP, in r²SCAN+rVV10 without spin, then relaxed each glass's atoms and volume at 0 K. Springs kept the hot anions from pairing. So fast a quench leaves more disorder than a real glass has, and the composition may really crystallise or unmix.", "cell": "Number 4 of 6. One cell's values scatter about the glass's.", "atoms_in_the_cell": {"Hf": 17, "La": 22, "N": 8, "O": 55}, "structure": {"method": "A learned potential's quench, last relaxed in r²SCAN+rVV10 by our DFT code.", "cubic_cell_side_angstrom": 11.514, "positions_angstrom": {"Hf": [[3.38, 8.28, 10.46], [0.36, 2.47, 6.31], [4.66, 2.96, 0.39], [8.3, 3.26, 1.12], [2.81, 5.26, 1.41], [3.79, 0.95, 9.02], [7.06, 0.09, 10.86], [10.36, 0.67, 0.67], [2.9, 7.85, 4.51], [8.8, 6.32, 3.12], [5.88, 10.07, 8.2], [2.95, 4.67, 9.86], [10.46, 8.42, 4.85], [2.79, 2.44, 3.89], [3.83, 3.63, 6.94], [11.35, 3.28, 1.9], [6.42, 1.76, 6.27]], "La": [[3.8, 11.01, 4.99], [8.79, 5.25, 6.93], [0.04, 0.13, 4.04], [2.64, 0.13, 1.23], [0.84, 8.42, 2.0], [0.83, 2.29, 10.1], [9.56, 0.47, 7.98], [9.0, 2.95, 4.42], [7.67, 10.11, 5.18], [5.23, 6.92, 7.03], [0.7, 6.35, 7.8], [0.16, 9.71, 10.37], [0.79, 5.21, 4.21], [8.66, 8.17, 8.55], [5.44, 8.68, 2.4], [5.59, 4.93, 3.66], [6.31, 6.25, 11.09], [1.66, 10.15, 7.41], [10.28, 5.7, 11.05], [8.62, 8.9, 1.05], [6.31, 0.96, 2.61], [7.05, 3.29, 9.24]], "N": [[2.35, 0.51, 3.46], [6.83, 8.71, 6.97], [2.69, 3.72, 0.11], [8.77, 8.49, 3.55], [0.53, 2.75, 3.77], [7.86, 3.0, 6.85], [9.6, 4.52, 2.29], [6.65, 2.0, 0.31]], "O": [[3.33, 9.31, 3.12], [4.21, 2.06, 2.21], [0.93, 4.84, 9.61], [10.18, 2.85, 0.09], [2.22, 3.37, 5.8], [7.1, 3.28, 2.81], [8.05, 4.56, 11.14], [10.6, 9.77, 8.39], [2.79, 2.81, 8.68], [3.25, 8.98, 6.1], [4.66, 8.51, 8.91], [8.89, 10.96, 0.16], [4.1, 11.14, 7.47], [9.45, 1.65, 2.26], [3.01, 6.39, 11.03], [6.49, 10.56, 1.11], [0.74, 1.59, 1.01], [8.0, 5.43, 4.65], [10.94, 0.42, 10.28], [2.28, 6.82, 2.76], [4.77, 7.13, 4.38], [10.23, 7.29, 6.44], [10.06, 6.12, 8.85], [5.15, 2.29, 7.88], [7.18, 6.7, 1.96], [5.04, 4.17, 10.19], [7.01, 5.95, 8.4], [11.33, 10.64, 1.58], [5.21, 4.67, 5.99], [7.46, 1.13, 4.64], [5.36, 11.42, 9.78], [4.88, 4.91, 1.33], [10.3, 1.46, 5.64], [10.83, 6.89, 3.44], [0.8, 9.12, 4.33], [10.98, 4.35, 6.11], [5.75, 10.51, 3.89], [2.02, 11.5, 9.28], [1.71, 8.27, 9.1], [8.11, 1.27, 9.55], [1.32, 0.56, 6.13], [0.73, 4.99, 1.51], [6.94, 0.03, 7.09], [7.48, 9.99, 9.48], [2.27, 9.43, 0.14], [3.69, 1.38, 11.02], [1.8, 6.61, 5.7], [4.95, 8.1, 0.22], [8.31, 7.42, 10.84], [10.82, 7.93, 0.29], [3.07, 4.36, 3.25], [4.5, 2.04, 5.15], [3.39, 5.37, 7.93], [11.18, 2.2, 8.12], [9.99, 10.25, 5.54]]}}, "density": {"method": "The volume that VASP's r²SCAN+rVV10 gave after the learned potential's quench.", "known_error": "It was 4% from the measured density (root mean square) in 45 oxide glasses and dense films.", "g_per_cm3": 7.71}, "thermal_conductivity": {"method": "Calculated by the harmonic theory of Allen and Feldman, in r²SCAN+rVV10 without spin, by our plane-wave PAW DFT code. That relaxed the cell's atoms again at its volume, to 0.003 eV/Å, and found its force constants by perturbation theory, at 500 eV and Γ. They were interpolated to 4×4×4 wavevectors, with the long-ranged forces of the Born charges. A mode's diffusivity sums its couplings to the others by the heat flux, and we gave that sum's delta function a Gaussian's standard deviation of 0.88 meV, which is four spacings of the lower half of the modes. The modes have Bose–Einstein statistics, and the structure is frozen at every temperature. Anharmonicity, the long free paths of sound waves, any electrons' heat and a film's interfaces are left out.", "known_error": "It usually reads low, and it failed its check on films. For about 55 bulk oxide glasses at room temperature, it gave a median 0.8 of the measured value, and 0.65 to 1.1 for eight in ten. About a quarter of those were measured as diffusivities, which we multiplied by our own heat capacities. For 19 oxide and nitride films the median was 0.8 too, but that range was 0.5 to 1.6, and it predicted the changes between one laboratory's films no better than assuming none. In–Zn and In–Ga–Zn oxides read 0.45 to 0.75, and no oxide of Hf or Zr could be checked. Other temperatures are nearly unchecked, and the cold values can be much lower still, as Si₃N₄'s was at 100 K.", "at_300_k_w_per_m_k": 0.761, "along_x_y_and_z_at_300_k_w_per_m_k": [0.719, 0.779, 0.786], "by_temperature_w_per_m_k": {"100 K": 0.428, "150 K": 0.561, "200 K": 0.654, "250 K": 0.718, "300 K": 0.761, "400 K": 0.814, "500 K": 0.843, "600 K": 0.859}}, "dielectric_response": {"method": "Perturbation theory in r²SCAN+rVV10 by our DFT code, on a shifted 2×2×2 mesh, with the ions' part from the harmonic modes at Γ. One soft mode can dominate that part in a cell.", "known_error": "These weren't themselves checked against measurements. In 356 oxide cells both constants were a median 2% above those of a method in VASP, whose static constant erred by about 25% against measured oxides. That one was 1.6 to 1.8 times too high for five of nine films with much La or Zr, and only 0.4 to 0.6 of the four highest measured constants, those of Nb₂O₅, SrTa₂O₆, LaLuO₃ and a bismuth borate.", "electronic_dielectric_constant": 4.73, "static_dielectric_constant": 28.1, "mean_born_charges_e": {"Hf": 4.71, "La": 4.18, "N": -3.29, "O": -2.65}}, "run_times": ["r²SCAN+rVV10 relaxation, perturbation theory with a field and Allen–Feldman sums in our DFT code (102 atoms): 1,029 s on 16 vCPUs (AMD EPYC)."]}